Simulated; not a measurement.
{"material": "amorphous SiO₂/largely crystalline HfO₂ with an oxide layer of Ra, at 3.6×10¹⁴ cations/cm²", "family": "thinner and thicker dipole layers between amorphous silica and largely crystalline hafnia", "design": {"dopant": "Ra", "codopant": null, "share": 50, "cations": 4}, "added_cations_1e14_per_cm2": {"Ra": 3.63}, "method": "Learned potentials made this structure. NEP89 quenched the two films, and PET-MAD relaxed them, and then, with every mass set to 25 u, melted the middle of the stack at 5000 K, held it at 3200 K for 4.5 ps, cooled it to 1400 K in 9 ps and then to 100 K, and relaxed it. r²SCAN at 500 eV (PAW, Γ point, dipole correction) then relaxed it for up to 12 steps, towards 0.12 eV/Å. Atoms tagged 0 stayed where the potentials put them, and those tagged 2 moved as one body. The undoped stacks' and crystalline oxides' values were calculated beforehand in the DFT code, with the same PAW files. A threshold shift is the vacuum step of a blank, which is the same stack with a layer of HfO₂, less this stack's. The blank's layer has as many cations as this one. What HSE06 adds to the blank is taken from a blank with eight. No cell was tested for whether bonds still join the silica to the hafnia.", "check_against_measurements": "At this dose the method failed its check. With La, Al and Y, mean shifts from the blank were 0.165 V off, where predicting no shift gives 0.166, though the three came out in the measured order. From the stack with no layer, which wasn't the check's zero, they were 0.05 V off. The measured values were interpolated or scaled from other doses, and the other elements and quantities are unchecked at this one. No measured shift was compared for Ra.", "limits": "There is no silicon channel, gate metal or fixed charge, and the layer was put at the interface by hand. The potentials have no explicit long-range electrostatics. PET-MAD's energies favour large dipoles more than r²SCAN's do, so it probably exaggerates differences between layers. The slab's free faces can set its gap. The melt's height is fixed by an assumed volume for each oxide, which the added thickness mostly repeats.", "note": "This is one small glass. Its step scatters from glass to glass by 0.6 to 1.2 V, depending on the layer, so only the mean of many is a prediction. A state's shares are as the DFT code divides it among the atoms, and another division would give other shares.", "zero_of_the_shifts": "The blank only adds HfO₂ to HfO₂, which should shift nothing, yet its vacuum step lies 0.21 ± 0.05 V from that of the stack with no layer, for an unknown cause. So the zero of these shifts is unsure by about that much, and those from the blank were mostly more negative than the measured ones.", "threshold_shift_of_all_cells_V": {"mean": -0.875, "standard_error": 0.082, "cells": 128, "mean_from_the_stack_with_no_layer": -0.662}, "r2SCAN": {"vacuum_step_hafnia_less_silica_eV": 0.811, "slab_gap_eV": 3.157, "highest_filled_state_shares": {"O": 0.95, "Si": 0.0, "Hf": 0.05, "Ra": 0.0}, "lowest_empty_state_shares": {"O": 0.62, "Si": 0.36, "Hf": 0.0, "Ra": 0.01}, "threshold_shift_V": -2.233, "largest_force_left_eV_per_angstrom": 0.058, "dopants": {"Ra": {"effective_coordination_number": 4.91, "oxygen_bond_angstrom": 2.745, "share_of_its_oxygens_on_Si": 0.53, "share_of_its_oxygens_on_Hf": 0.53}}, "Si_O_Si_bridges": 46, "oxygens_on_one_Si": 4, "O_O_bonds": 0}, "HSE06_on_that_structure": {"vacuum_step_hafnia_less_silica_eV": 0.777, "slab_gap_eV": 4.101}, "structure_from_the_learned_potentials": {"cell_angstrom": [10.5, 10.5, 28.0], "elements": "O Si Si Si O O O Si O O O O O O O Si O O Si Si O O Si O O Si O O Si O Si O Si O Si O O O Si O O O O O Si Si O O O Si O O O O Si O O Si O O O O O Si O Si O Si Si Si O O O O Hf O O O Hf Hf O Hf O Hf Hf O O Hf O O O O Hf O O O O Hf Hf O O O Hf O O Hf O O O O Hf O Hf Hf O O Hf Hf Hf O O O O O O O O O Hf O O Hf Hf Hf Hf O O O O Hf O O O O Ra O O Ra O Ra Ra O", "tags": "00010101100101010011101101110001011110000001000010010101011110101100010112121211111222221212111212222222112122211212121121221211112122121122211111111111", "positions_angstrom": [[7.743, 0.365, 5.414], [9.655, 6.299, 8.033], [7.18, 1.645, 6.289], [8.456, 3.225, 12.54], [1.966, 5.513, 5.616], [2.816, 4.056, 9.537], [10.245, 7.582, 7.248], [2.087, 9.199, 10.153], [1.615, 0.144, 10.757], [6.762, 8.245, 5.219], [7.498, 1.3, 7.867], [9.684, 0.934, 10.281], [8.402, 5.485, 7.382], [5.628, 9.605, 12.205], [0.429, 5.288, 7.954], [0.721, 6.893, 11.6], [3.124, 0.401, 6.64], [3.268, 7.054, 7.378], [2.066, 8.399, 14.106], [2.061, 4.034, 10.955], [9.561, 1.885, 12.798], [9.973, 4.476, 5.662], [5.972, 6.707, 10.738], [5.033, 7.031, 12.044], [5.882, 6.712, 7.207], [8.748, 5.733, 10.988], [7.113, 5.618, 11.08], [6.921, 8.033, 10.584], [1.796, 0.036, 7.51], [5.55, 1.588, 6.09], [4.544, 6.226, 7.965], [1.0, 8.043, 10.491], [3.195, 3.532, 8.057], [9.207, 6.389, 9.583], [8.755, 1.054, 11.586], [1.416, 7.336, 12.986], [7.558, 2.173, 11.6], [1.057, 1.199, 8.405], [6.973, 10.341, 8.416], [4.412, 6.795, 5.08], [4.245, 4.676, 7.582], [9.366, 8.758, 5.228], [4.045, 2.17, 8.165], [1.214, 5.45, 11.089], [7.913, 9.271, 5.808], [8.308, 4.665, 5.985], [7.144, 5.593, 5.181], [2.264, 9.379, 8.556], [2.902, 3.816, 12.278], [2.872, 6.86, 5.8], [5.365, 10.351, 8.058], [4.945, 6.407, 9.544], [7.734, 9.245, 7.457], [3.465, 8.831, 10.921], [6.051, 6.814, 5.595], [1.058, 2.707, 10.751], [7.751, 3.126, 5.959], [6.94, 9.486, 11.274], [9.603, 6.749, 11.993], [3.651, 8.559, 13.62], [6.084, 9.344, 17.269], [1.903, 3.441, 7.045], [7.997, 3.924, 13.851], [0.908, 4.65, 6.522], [9.183, 4.244, 11.459], [4.388, 8.539, 12.205], [0.64, 10.018, 6.539], [0.274, 8.526, 6.048], [4.538, 0.976, 7.208], [0.747, 1.314, 9.997], [1.712, 7.989, 5.41], [8.23, 10.066, 12.122], [8.792, 7.542, 18.73], [2.19, 5.8, 21.099], [9.938, 2.3, 18.761], [10.163, 2.305, 20.892], [8.536, 9.561, 17.194], [2.191, 9.301, 21.102], [4.596, 2.301, 18.775], [4.68, 5.834, 18.758], [6.026, 5.74, 17.149], [9.91, 5.759, 18.781], [3.243, 9.338, 17.25], [3.657, 9.3, 22.499], [6.321, 0.557, 21.397], [7.436, 2.308, 21.1], [4.908, 5.806, 20.915], [6.321, 7.555, 21.398], [8.55, 5.535, 17.167], [4.952, 0.554, 22.872], [3.296, 5.845, 17.169], [7.767, 4.057, 22.916], [9.899, 9.311, 18.777], [3.246, 2.168, 17.15], [0.802, 0.551, 19.255], [7.434, 9.306, 21.102], [3.53, 0.54, 19.111], [3.656, 2.299, 22.499], [8.913, 2.305, 22.48], [10.206, 7.555, 22.847], [7.765, 0.558, 22.915], [10.162, 5.804, 20.892], [3.655, 5.8, 22.497], [4.908, 9.305, 20.916], [0.783, 7.58, 19.207], [2.098, 0.514, 17.696], [2.508, 7.549, 22.915], [6.022, 0.551, 19.287], [2.509, 4.05, 22.915], [4.952, 7.551, 22.872], [1.077, 0.55, 21.38], [0.722, 9.37, 17.239], [2.066, 7.575, 17.531], [1.076, 4.05, 21.377], [2.076, 4.098, 15.358], [2.508, 0.55, 22.92], [7.315, 3.98, 17.704], [8.913, 5.804, 22.48], [2.06, 3.991, 17.39], [6.041, 4.085, 19.261], [10.207, 4.052, 22.848], [8.489, 2.28, 17.198], [10.204, 0.555, 22.848], [4.952, 4.053, 22.873], [2.027, 7.498, 15.416], [4.909, 2.307, 20.916], [3.541, 4.042, 18.878], [3.513, 7.543, 19.004], [4.688, 9.248, 18.768], [6.037, 7.519, 19.172], [2.191, 2.299, 21.101], [7.355, 7.551, 17.271], [1.076, 7.551, 21.377], [8.912, 9.304, 22.48], [7.29, 0.609, 17.758], [7.435, 5.805, 21.1], [0.789, 4.013, 19.155], [8.752, 3.995, 19.119], [7.766, 7.554, 22.914], [6.321, 4.056, 21.398], [10.162, 9.305, 20.892], [0.746, 5.81, 17.274], [0.755, 2.19, 17.198], [6.013, 2.309, 17.312], [9.86, 5.516, 14.928], [8.05, 7.529, 15.417], [8.768, 0.589, 19.141], [1.847, 2.031, 13.832], [7.094, 10.447, 10.002], [9.299, 9.665, 14.806], [4.246, 5.448, 14.757], [1.348, 9.812, 14.1]]}, "structure_after_r2SCAN": {"cell_angstrom": [10.5, 10.5, 28.0], "elements": "O Si Si Si O O O Si O O O O O O O Si O O Si Si O O Si O O Si O O Si O Si O Si O Si O O O Si O O O O O Si Si O O O Si O O O O Si O O Si O O O O O Si O Si O Si Si Si O O O O Hf O O O Hf Hf O Hf O Hf Hf O O Hf O O O O Hf O O O O Hf Hf O O O Hf O O Hf O O O O Hf O Hf Hf O O Hf Hf Hf O O O O O O O O O Hf O O Hf Hf Hf Hf O O O O Hf O O O O Ra O O Ra O Ra Ra O", "tags": "00010101100101010011101101110001011110000001000010010101011110101100010112121211111222221212111212222222112122211212121121221211112122121122211111111111", "positions_angstrom": [[7.743, 0.365, 5.414], [9.655, 6.299, 8.033], [7.18, 1.645, 6.289], [8.422, 3.164, 12.455], [1.966, 5.513, 5.616], [2.824, 4.008, 9.543], [10.245, 7.582, 7.248], [2.047, 9.187, 10.159], [1.604, 0.141, 10.749], [6.762, 8.245, 5.219], [7.498, 1.3, 7.867], [9.658, 0.843, 10.24], [8.402, 5.485, 7.382], [5.547, 9.59, 12.202], [0.429, 5.288, 7.954], [0.686, 6.848, 11.521], [3.124, 0.401, 6.64], [3.268, 7.054, 7.378], [1.917, 8.331, 14.043], [1.992, 4.0, 10.936], [9.536, 1.843, 12.728], [9.973, 4.476, 5.662], [5.926, 6.699, 10.761], [4.978, 7.007, 12.058], [5.882, 6.712, 7.207], [8.713, 5.694, 10.956], [7.078, 5.61, 11.043], [6.86, 8.028, 10.595], [1.796, 0.036, 7.51], [5.55, 1.588, 6.09], [4.544, 6.226, 7.965], [0.929, 8.041, 10.431], [3.195, 3.532, 8.057], [9.168, 6.39, 9.556], [8.724, 0.996, 11.548], [1.465, 7.233, 12.864], [7.53, 2.112, 11.507], [1.057, 1.199, 8.405], [6.973, 10.341, 8.416], [4.412, 6.795, 5.08], [4.245, 4.676, 7.582], [9.366, 8.758, 5.228], [4.045, 2.17, 8.165], [1.166, 5.429, 10.943], [7.913, 9.271, 5.808], [8.308, 4.665, 5.985], [7.144, 5.593, 5.181], [2.264, 9.379, 8.556], [2.772, 3.804, 12.291], [2.872, 6.86, 5.8], [5.365, 10.351, 8.058], [4.918, 6.42, 9.535], [7.734, 9.245, 7.457], [3.413, 8.785, 10.923], [6.051, 6.814, 5.595], [0.97, 2.711, 10.674], [7.751, 3.126, 5.959], [6.874, 9.477, 11.288], [9.583, 6.691, 11.952], [3.535, 8.541, 13.631], [5.69, 9.177, 17.2], [1.903, 3.441, 7.045], [7.913, 3.849, 13.746], [0.908, 4.65, 6.522], [9.131, 4.191, 11.363], [4.313, 8.503, 12.236], [0.64, 10.018, 6.539], [0.274, 8.526, 6.048], [4.538, 0.976, 7.208], [0.71, 1.289, 9.996], [1.712, 7.989, 5.41], [8.18, 10.029, 12.115], [8.413, 7.378, 18.666], [1.78, 5.633, 21.03], [9.543, 2.136, 18.691], [9.754, 2.138, 20.824], [8.142, 9.395, 17.172], [1.781, 9.134, 21.033], [4.215, 2.142, 18.694], [4.319, 5.675, 18.674], [5.65, 5.593, 17.066], [9.514, 5.603, 18.702], [2.867, 9.187, 17.197], [3.247, 9.132, 22.43], [5.911, 0.39, 21.329], [7.027, 2.141, 21.031], [4.499, 5.639, 20.846], [5.911, 7.387, 21.329], [8.187, 5.391, 17.084], [4.542, 0.386, 22.803], [2.918, 5.69, 17.126], [7.357, 3.89, 22.847], [9.512, 9.148, 18.713], [2.869, 1.996, 17.052], [0.402, 0.375, 19.185], [7.024, 9.139, 21.034], [3.135, 0.394, 19.055], [3.247, 2.132, 22.431], [8.504, 2.138, 22.411], [9.796, 7.388, 22.778], [7.356, 0.39, 22.846], [9.752, 5.637, 20.824], [3.246, 5.633, 22.428], [4.499, 9.138, 20.847], [0.401, 7.435, 19.139], [1.72, 0.358, 17.649], [2.099, 7.382, 22.847], [5.621, 0.386, 19.216], [2.099, 3.883, 22.846], [4.542, 7.384, 22.804], [0.667, 0.383, 21.312], [0.331, 9.203, 17.147], [1.709, 7.412, 17.486], [0.667, 3.883, 21.309], [1.653, 3.991, 15.322], [2.098, 0.382, 22.852], [6.944, 3.838, 17.618], [8.504, 5.637, 22.411], [1.677, 3.852, 17.334], [5.656, 3.924, 19.176], [9.797, 3.884, 22.779], [8.107, 2.111, 17.143], [9.794, 0.387, 22.779], [4.542, 3.886, 22.805], [1.777, 7.408, 15.333], [4.5, 2.14, 20.848], [3.158, 3.872, 18.801], [3.129, 7.386, 18.948], [4.311, 9.086, 18.704], [5.647, 7.361, 19.111], [1.782, 2.131, 21.033], [7.008, 7.412, 17.166], [0.666, 7.384, 21.309], [8.503, 9.137, 22.411], [6.905, 0.445, 17.712], [7.026, 5.638, 21.032], [0.395, 3.847, 19.074], [8.361, 3.84, 19.045], [7.357, 7.387, 22.846], [5.911, 3.888, 21.33], [9.752, 9.137, 20.824], [0.383, 5.679, 17.224], [0.376, 2.006, 17.137], [5.631, 2.143, 17.238], [9.627, 5.581, 14.872], [7.716, 7.489, 15.345], [8.369, 0.436, 19.096], [1.833, 1.898, 13.938], [7.055, 10.417, 9.994], [9.119, 9.662, 14.884], [3.781, 5.443, 14.669], [1.145, 9.706, 13.978]]}, "run_times": ["melt and quench of 2 cells with the learned potential PET-MAD, 64 runs (152 atoms): 1,861 to 4,522 s each on 4 vCPUs (AMD EPYC, Intel Xeon).", "r²SCAN relaxation, 128 runs (152 atoms): 225 to 1,373 s each on 16 vCPUs (AMD EPYC, Intel Xeon).", "HSE06 single point, 4 runs (152 atoms): 377 to 443 s each on 16 vCPUs (AMD EPYC)."]}